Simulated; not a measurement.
{"formula": "WMoNi2P4", "space_group": "P-6m2", "property": "electric field gradients and quadrupole couplings", "method": {"name": "r²SCAN", "program": "our DFT code", "known_error": "In our tests on 74 crystals, 83 quadrupole couplings of various elements lay typically 10% from the measured ones, and within 25% four times in five, though small ones can be far off."}, "notes": ["The gradients are for atoms at rest. Vzz is the tensor's principal value of largest size. A coupling is the size of eQVzz/h, for the isotope's tabulated quadrupole moment Q (Stone, IAEA, INDC(NDS)-0833, 2021). A site's number counts its element's sites in the structure's order.", "Spin–orbit coupling is left out, which can move the gradients at and beside W. In our tests it moved some heavy elements' by next to nothing, and Bi's in Bi₂Se₃ by over half.", "The gradient at Ni is less sure than the known error says. In our repeats of gradients over 0.3 × 10²¹ V/m² that passed our other checks, our DFT code's and VASP's sizes differed by over a quarter at 17 of 48 sites of Ni and 12 of 44 of Ir, against 4% of all others.", "We haven't compared a gradient at W with measurement, so the known error doesn't cover it."], "caution": "Some of these results are doubtful; see the notes after them.", "structure": {"cell": {"a": 3.331, "c": 11.153}, "sites": [["W", "1a", 0, 0, 0], ["Mo", "1b", 0, 0, 0.5], ["Ni", "2g", 0, 0, 0.2505], ["P", "2h", "1/3", "2/3", 0.138], ["P", "2i", "2/3", "1/3", 0.3627]], "relaxed_in": "r²SCAN", "starting_structure": "a calculated one from the Open Quantum Materials Database"}, "values": {"sites": {"W": {"Vzz_1e21_V_per_m2": -10.1, "asymmetry": 0.0}, "Mo": {"Vzz_1e21_V_per_m2": -1.87, "asymmetry": 0.0, "Vzz_axis": "along c", "isotope": "95Mo", "quadrupole_coupling_size_MHz": 0.993, "highest_NQR_line_MHz": 0.298}, "Ni": {"Vzz_1e21_V_per_m2": -2.03, "asymmetry": 0.0, "isotope": "61Ni", "quadrupole_coupling_size_MHz": 7.93, "highest_NQR_line_MHz": 3.97}, "P1": {"Vzz_1e21_V_per_m2": 1.24, "asymmetry": 0.0}, "P2": {"Vzz_1e21_V_per_m2": 1.37, "asymmetry": 0.0}}}, "ground_state": {"method": "r²SCAN", "program": "our DFT code", "energy_above_hull_meV_per_atom": 0, "magnetic_order": "none"}, "notes_on_the_results": {"notes": ["By Löwdin's projections, Mo's d orbitals hold 5.46 electrons, and dxy + dx²−y² − (dxz + dyz)/2 − dz² is +0.13, with z along the axis of Vzz. These counts move charge from anions to cations, so they compare only between sites with like neighbours, and to about 0.03 electron. A positive imbalance makes Vzz more positive, but uneven p orbitals, which aren't counted, often outweigh it.", "At W, Ni, P1 and P2, a coarser mesh of k-points may change the gradient by up to a quarter, or by 0.04 × 10²¹ V/m² where it is small."]}, "run_times": {"this_property": ["Our DFT code, r²SCAN single point with electric field gradients (8 atoms, 5,000 k-points): 18 s on 16 vCPUs (AMD EPYC).", "Our DFT code, r²SCAN single point with electric field gradients (8 atoms, 2,166 k-points): 39 s on 4 vCPUs (AMD EPYC).", "Our DFT code, r²SCAN single point (8 atoms, 1,125 k-points): 27 s on 4 vCPUs (AMD EPYC).", "Together these used 9.2 vCPU-minutes."]}}